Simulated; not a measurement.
{"formula": "BaSrSi4", "space_group": "Pnma", "property": "lattice thermal conductivity", "of": {"temperature_K": 300}, "method": {"name": "the phonons' Boltzmann equation with three-phonon, four-phonon and isotope scattering, and wave-like tunnelling between branches, on forces from r²SCAN", "program": "The DFT code, phono3py 4.13 and FourPhonon 1.3, with our own scripts for the force constants", "known_error": "In our test of r²SCAN near 300 K on 44 crystals that are bonded in three dimensions, it lay typically 13% above single crystals' measured values and 50% above polycrystals', and one in ten was off by a factor of 2."}, "notes": ["The crystal is taken as perfectly ordered, and any mixing of its elements on one kind of site, as in a solid solution, would usually lower the conductivity, and greatly if their masses differ widely.", "The conductivity is a mean over directions, for the perfect lattice as it is at 0 K, whether or not that survives to this temperature.", "The force constants were fitted to the forces in 58 randomly displaced supercells, with Born charges found by perturbation theory with r²SCAN.", "The strongest bonds set the cubic forces' share, which says little of a loosely held atom.", "The carriers' medians are weighted by the heat that each mode carries, and that of the free path needn't be the product of the other two. These medians follow whichever modes still carry the heat, so more scattering can raise them.", "Branches are counted from the lowest at each wavevector.", "The phonons' mesh has 225 wavevectors, and a listed mode's share of the heat is that of all its equivalent wavevectors together. The modes nearest Γ also stand for the longer waves that the mesh misses, so their shares, and those of the lowest frequencies, depend on the mesh.", "Tunnelling between branches is in the conductivity, and is left out of the shares of the heat and of the medians.", "An element's sites are numbered in the order in which the structure lists them.", "Wavevectors q are in the reciprocal axes of the conventional cell."], "caution": "The crystal's structure or ground state is in some doubt; see the notes after the results.", "values": {"conductivity_W_per_m_K": 1.0, "conductivity_by_axis_W_per_m_K": {"a": 0.93, "b": 1.2, "c": 0.91}, "isotopically_pure_conductivity_W_per_m_K": 1.0, "conductivity_in_100_nm_grains_W_per_m_K": 0.8, "conductivity_by_axis_within_one_100_nm_grain_W_per_m_K": {"a": 0.74, "b": 0.95, "c": 0.71}, "frequency_below_which_heat_is_carried_in_100_nm_grains_cm-1": {"50%": 37, "90%": 87}, "percent_of_heat_by_the_lowest_three_branches_in_100_nm_grains": 71, "lattice_thermal_diffusivity_mm2_per_s": 0.76, "isochoric_heat_capacity_MJ_per_m3_K": 1.33, "heat_carriers": {"median_free_path_nm": 21, "median_speed_km_per_s": 2.4, "median_lifetime_ps": 8.5, "percent_of_heat_capacity_that_carries_half_the_heat": 0.6}, "frequency_below_which_heat_is_carried_cm-1": {"50%": 34, "90%": 79}, "percent_of_heat_by_frequency_cm-1": {"0 to 20": 15, "20 to 30": 31, "30 to 40": 19, "40 to 50": 10, "50 to 60": 9, "60 to 70": 4, "70 to 80": 2, "80 to 90": 3, "90 to 100": 3, "over 100": 4}, "percent_of_heat_by_branch": {"1": 27, "2": 24, "3": 26, "4": 3, "5": 3, "6": 2, "7 to 72": 15}, "modes_that_carry_the_most_heat": [{"branch": 3, "at": "q = (0, 1/9, 0)", "equivalent_wavevectors": 2, "frequency_cm-1": 25, "speed_km_per_s": 4.3, "lifetime_ps": 24, "percent_of_heat": 4.4}, {"branch": 3, "at": "q = (1/5, 1/9, 0)", "equivalent_wavevectors": 4, "frequency_cm-1": 37, "speed_km_per_s": 4.0, "lifetime_ps": 10, "percent_of_heat": 3.3}, {"branch": 3, "at": "q = (0, 0, 1/5)", "equivalent_wavevectors": 2, "frequency_cm-1": 25, "speed_km_per_s": 4.1, "lifetime_ps": 18, "percent_of_heat": 3.2}, {"branch": 3, "at": "q = (1/5, 0, 0)", "equivalent_wavevectors": 2, "frequency_cm-1": 21, "speed_km_per_s": 2.9, "lifetime_ps": 27, "percent_of_heat": 3.0}, {"branch": 3, "at": "q = (0, 1/9, 1/5)", "equivalent_wavevectors": 4, "frequency_cm-1": 35, "speed_km_per_s": 4.1, "lifetime_ps": 9.4, "percent_of_heat": 2.8}, {"branch": 2, "at": "q = (0, 1/9, 0)", "equivalent_wavevectors": 2, "frequency_cm-1": 15, "speed_km_per_s": 2.7, "lifetime_ps": 36, "percent_of_heat": 2.4}, {"branch": 3, "at": "q = (1/5, 0, 1/5)", "equivalent_wavevectors": 4, "frequency_cm-1": 38, "speed_km_per_s": 3.6, "lifetime_ps": 8.7, "percent_of_heat": 2.3}, {"branch": 1, "at": "q = (1/5, 1/9, 1/5)", "equivalent_wavevectors": 8, "frequency_cm-1": 18, "speed_km_per_s": 1.9, "lifetime_ps": 18, "percent_of_heat": 2.3}], "heat_capacity_weighted_anharmonic_linewidth_percent_of_frequency": 3.2, "that_linewidth_without_four_phonon_scattering_percent": 2.0, "cubic_forces_at_classical_thermal_displacements_percent_of_harmonic": 20, "four_phonon_percent_of_heat_carrying_phonons_scattering": 9, "tunnelling_percent_of_conductivity": 13}, "structure": {"cell": {"a": 9.158, "b": 6.578, "c": 11.25}, "sites": [["Ba", "4c", 0.019, 0.25, 0.1868], ["Sr", "4c", 0.3579, 0.25, 0.906], ["Si", "4c", 0.1981, 0.25, 0.4624], ["Si", "4c", 0.4047, 0.25, 0.5952], ["Si", "8d", 0.1874, 0.0684, 0.6465]], "relaxed_in": "r²SCAN", "starting_structure": "a calculated one from the Alexandria database"}, "ground_state": {"method": "r²SCAN", "program": "dft", "energy_above_hull_meV_per_atom": 50, "magnetic_order": "none"}, "notes_on_the_results": {"notes": ["The conductivity would be 12% higher without four-phonon scattering, and unchanged in the relaxation-time approximation.", "Our own correction for the longest sound waves, which phono3py's mesh samples poorly, gives 15% of the conductivity.", "The grains' walls are taken to scatter every phonon. The conductivity in grains includes 0.13 W/(m K) of tunnelling, which was calculated again with the walls' scattering added to the modes' widths. The values by axis within one grain include tunnelling.", "Tunnelling isn't calculated again for the mean values without four-phonon scattering and with one isotope of each element, but is held at 0.13 W/(m K).", "By the fitted force constants, the lowest optical mode at Γ is 51 cm⁻¹, moving the atoms mostly along b, with 69% of its kinetic energy on Ba and 29% on Si (20% on Si3); and the lowest mode of the waves that double the cell, at q = (1/2, 0, 1/2), is 31 cm⁻¹, with 47% of its kinetic energy on Sr, 30% on Si (19% on Si3) and 23% on Ba. Under 40 cm⁻¹ the fit can be off by tens of cm⁻¹, and can hide a weak instability. A mode can be low because its atoms are heavy, so these shares needn't show which atom is held most loosely.", "A separate calculation of its harmonic spectrum, by frozen waves, found no imaginary mode at its own wavevectors.", "The remaining notes are on the crystal's structure and ground state.", "Another structure of this formula, one from the Materials Project in space group C222_1, lies 37 meV per atom below the crystal.", "At its size, the gap in r²SCAN is typically 20 to 40% too narrow, by our tests, and can be under half the real one."]}, "run_times": {"this_property": ["Drawing of randomly displaced supercells: 2 s on 4 vCPUs (AMD EPYC).", "r²SCAN single point, 62 runs: from 16 s (72 atoms, 4 k-points) to 89 s (120 atoms, 6 k-points) on 16 vCPUs (Intel Xeon), summing to 34 min.", "r²SCAN DFPT permittivity and Born charges with their ground state (24 atoms, 54 k-points, further k-points of its own for the field's response): 87 s on 16 vCPUs (Intel Xeon).", "phono3py and FourPhonon, phonon Boltzmann transport with three-phonon scattering and randomly sampled four-phonon processes, after a fit of force constants to given forces (24 atoms, 225 three-phonon q-points): 4.8 min on 16 vCPUs (AMD EPYC).", "Together these used 11 vCPU-hours."]}}